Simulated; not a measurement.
{"formula": "TiSnO4", "space_group": "Cm", "property": "point defect", "of": {"defect": "Ti on Sn's site", "site": ["Sn", "2a", 0.6761, 0, 0.1499]}, "method": {"name": "r²SCAN supercell at one k-point, searched from several starting structures in PBEsol, corrected for its size, and set against HSE06's band edges", "program": "VASP 6.6.1, with our DFT code for the band edges and the permittivity, and pydefect 0.10.1 for the correction"}, "notes": ["Where Ti has a partly filled d or f shell, its levels are less sure, since r²SCAN misplaces such a shell.", "O₂ is taken as no richer than at 1000 K and 1 bar, and all else is at 0 K.", "An electron that might trap itself beside it wasn't sought. This Ti has no valence electron left to give once the defect's charge is 0, so at +2 the further holes are on the host's atoms. Only the nearest neighbours are listed, so longer bonds may be left out. In such a compound of Ti, HSE06's gap may be too wide as well as too narrow, and the levels' depths err with it. The edges' error also passes into the formation energies of charged states, and of those with a shallow or localised carrier.", "The remaining notes are on the crystal's structure and ground state.", "The gap in r²SCAN is typically 20 to 30% too narrow, by our tests."], "caution": "Some of these results are doubtful; see the notes after them.", "structure": {"cell": {"a": 9.078, "b": 6.603, "c": 7.346, "beta": 112.33}, "sites": [["Ti", "2a", 0, 0, 0], ["Ti", "2a", 0.02, 0, 0.5073], ["Ti", "2a", 0.3414, 0, 0.8175], ["Sn", "2a", 0.343, 0, 0.317], ["Sn", "2a", 0.6761, 0, 0.1499], ["Sn", "2a", 0.6811, 0, 0.6532], ["O", "2a", 0.1153, 0, 0.7772], ["O", "2a", 0.2446, 0, 0.5303], ["O", "2a", 0.4383, 0, 0.1052], ["O", "2a", 0.5667, 0, 0.8463], ["O", "2a", 0.7909, 0, 0.4534], ["O", "2a", 0.9136, 0, 0.1893], ["O", "4b", 0.0144, 0.297, 0.4802], ["O", "4b", 0.1692, 0.1922, 0.1442], ["O", "4b", 0.351, 0.3019, 0.829]], "relaxed_in": "r²SCAN", "starting_structure": "a calculated one from the Materials Project"}, "values": {"host_band_gap_eV": 3.67, "stable_charges": [0], "further_charges_may_be_stable": true, "transition_levels": [], "formation_energy_with_fermi_level_at_valence_band_top_eV": {"0": 0.0}, "formation_energy_with_fermi_level_in_mid_gap_eV": 0.0, "growth_for_these_energies": {"favours_the_defect": "most", "chemical_potentials_from_elements_at_0_K_eV": {"Ti": -4.37, "Sn": 0.0}, "in_equilibrium_with": ["the phases into which the crystal would decompose, in its place", "solid SnO₂ from the Materials Project", "solid TiO₂ from the Materials Project"]}}, "ground_state": {"method": "r²SCAN", "program": "our DFT code", "energy_above_hull_meV_per_atom": 34, "magnetic_order": "none"}, "notes_on_the_results": {"notes": ["Charges from +2 to −2 were calculated, in a supercell of 90 atoms whose images lie 9.9 Å apart. There, at one mean-value k-point, away from Γ, VASP relaxed 19 defect structures with PBEsol, and then, with r²SCAN, the best at each charge that the defect held. A relaxation stops, often at its first step in the second functional, once it is predicted to gain under 4 meV more in the first or 8 meV in the second, and that gain is counted. One that runs out of steps may have up to 50 meV left. The size correction (after Kumagai and Oba) uses a static permittivity of 19 to 59 by axis. Of three sites it is on the one that is lowest at a charge of 0, by 0.06 and 0.08 eV in PBEsol. Its other charges were started only there, and on another site its levels may differ.", "Aligned by the mean electrostatic potential, HSE06's valence-band top lies 0.76 eV below r²SCAN's, and its conduction-band bottom 0.50 eV above r²SCAN's, whose gap is 2.41 eV with the supercell's settings. These values leave out spin–orbit coupling, which hardly changes the ground state's gap. Unless it is said below, a deep level stays put while those edges move, so its depth changes by that edge's shift.", "At a charge of 0, it has 6 O at 1.96 to 1.99 Å, where Sn had 6 O at 2.03 to 2.07 Å. At a charge of +2, it has 5 O at 1.84 to 2.01 Å, where Sn had 6 O at 2.03 to 2.07 Å (of which 1 O is now 2.29 Å away), and one O atom has moved 1.0 Å towards the defect's site, and two O have formed a bond of 1.49 Å.", "These energies put the crystal 34 meV per atom above its competing phases of other formulas, so it is taken as level with them, which narrows the chemical potentials' range or fixes them.", "The following capture's numbers are only for information, and aren't settled, since the energy of one of its two charges isn't. At a charge of +1 the defect can capture an electron from the conduction-band bottom, which frees 3.37 eV. The atoms then move, by 2.3 amu^½ Å in mass-weighted distance, and give 1.08 eV to phonons, so the emission peaks at 2.30 eV. Of that relaxation, 0.29 eV is the correction for the cell's size, mostly for the ions' polarisation beyond it. The motion and its forces are only those within the cell. By the forces that set off that motion, the phonons' mean energy is 57 meV, and so the Huang–Rhys factor is 19. That makes the band 0.58 eV wide at half its height in the cold, and 0.65 eV at 300 K. The two states' parabolas cross 1.2 eV up, which is the classical barrier to capture without light. Any error in HSE06's gap passes into these energies. This capture is at the level (+1/0), 0.30 eV above the valence-band top and 3.37 eV below the conduction-band bottom. That isn't among the levels above, since the state at a charge of +1 misses being stable by 0.02 eV where it comes nearest. In that state the hole traps itself. 72% of its orbital is on one O. The O's 2 bonds to Ti, of 1.94 to 1.98 Å, lengthen by 0.19 Å, and its bond to Sn, of 2.08 Å, lengthens by 0.03 Å.", "At a charge of +2, but for the move of the valence-band top to HSE06's, holes are bound hardly more deeply than in the perfect crystal, if at all, and may lie on the host. So that charge isn't counted. Whether a charge more positive than 0 is stable isn't known, since that turns on an energy that this method can't give.", "These numbers aren't settled, and are only for information. With the Fermi level at the valence-band top, the formation energy came out at −0.63 eV at a charge of +2 and −0.30 eV at +1. Counted from the valence-band top, the runs put the level (+2/0) at 0.31 eV.", "The remaining notes are on the crystal's structure and ground state.", "Another structure of this formula, one from the Materials Project in space group Cmmm, lies 9 meV per atom below the crystal."], "on_the_method": {"known_error": "This sort of defect wasn't checked systematically, but donors' levels deeper than 0.1 eV were 0.4 eV from measured ones on average, and anion vacancies' 0.6 eV; formation energies were 0.5 eV off for Schottky and Frenkel pairs, nearly all in halides, and a like calculation of neutral oxygen vacancies was 0.8 eV off."}}, "run_times": {"this_property": ["Our DFT code, r²SCAN single point (18 atoms, 48 k-points): 13 s on 4 vCPUs (AMD EPYC).", "Our DFT code, HSE06 single point (18 atoms, 48 k-points): 56 s on 16 vCPUs (AMD EPYC).", "Our DFT code, r²SCAN single point with band energies (18 atoms, 100 k-points, bands at 4 k-points): 22 s on 4 vCPUs (AMD EPYC).", "Our DFT code, r²SCAN DFPT Γ-point phonons, permittivity and Born charges with their ground state (18 atoms, 75 k-points, further k-points of its own for the field's response): 65 s on 16 vCPUs (AMD EPYC).", "pydefect, finite-size charge corrections, 18 runs: 2 to 4 s each on 4 vCPUs (AMD EPYC), summing to 49 s.", "Its runs, timed or not, include those on the perfect crystal, and any on an element, but not those behind its hull of competing phases."]}}